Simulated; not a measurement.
{"formula": "BaLa2FeN4", "space_group": "Cmcm", "property": "altermagnetism and spin splitting", "method": {"name": "r²SCAN", "program": "dft", "known_error": "Its classing of a given order agreed with a second analysis for all 137 antiferromagnets in our tests, so it is as sure as the calculated order and structure."}, "notes": ["The remaining notes are on the crystal's structure and ground state.", "r²SCAN can give a metal moments that are too large, or that the real one lacks, and can choose the wrong order."], "caution": "The crystal's structure or ground state is in some doubt; see the notes after the results.", "structure": {"cell": {"a": 3.634, "b": 12.585, "c": 12.406}, "sites": [["Ba", "4c", 0, 0.102, 0.25], ["La", "8f", 0, 0.369, 0.045], ["Fe", "4c", 0, 0.8168, 0.25], ["N", "4a", 0, 0, 0], ["N", "4c", 0, 0.3781, 0.25], ["N", "8f", 0, 0.2594, 0.6258]], "relaxed_in": "r²SCAN", "starting_structure": "a calculated one from the Alexandria database"}, "values": {"is_altermagnet": false, "largest_spin_moment_within_a_sphere_μB": 2.47}, "ground_state": {"method": "r²SCAN", "program": "dft", "energy_above_hull_meV_per_atom": 86, "magnetic_order": "antiferromagnetic"}, "notes_on_the_results": {"notes": ["In the calculated order, spins are opposed in all of the Fe–Fe pairs at 3.63 Å. The real crystal's pattern can be another.", "It isn't an altermagnet, since a translation takes one spin's atoms to the other's, which makes the two spins' bands the same at every k-point. None of the orders that were searched is one.", "The remaining notes are on the crystal's structure and ground state.", "The ground state's bands, in r²SCAN, touch or overlap only slightly, and that functional can close a real gap."]}}